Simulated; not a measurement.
{"formula": "K2Cd2PuTe4", "space_group": "C2/m", "property": "relaxed structure and formation energy", "method": {"name": "r²SCAN+rVV10", "program": "dft", "known_error": "On compounds of Pa to Cm in our tests, with or without rVV10, it missed over 50 measured formation enthalpies by 0.07 to 0.08 eV per atom and 147 volumes by 2.2% on average."}, "notes": ["A learned potential took the relaxation's first steps, and DFT finished it. No distortion of lower symmetry was looked for, except any that an order of spins or orbitals brings, so the crystal may be unstable against one.", "The values with spin–orbit coupling rest on a further run, with no atom moved and the spins started along c. All the others leave it out. With Pa to Cm we haven't tested the coupling's effect on the formation energy against measurement, and it can differ much between functionals and between programs.", "The hull is built from a list of measured and predicted phases of these elements, in the same method. Most of those were relaxed by a learned potential and then loosely by DFT, which in a few left the potential's cell as it was.", "In our tests the cohesive energies of Th to Cm missed by up to 1 eV per atom.", "The density takes Pu's mass number as 244.", "A label such as Te1 counts that element's sites, in the structure's order.", "The formation energy is relative to bcc K, hcp Cd, distorted δ-Pu (not its usual form, antiferromagnetic in r²SCAN+rVV10, unlike the real metal) and trigonal Te.", "Our list of phases has no other structure of this formula, so none was compared.", "A partly filled 5f shell has several states in r²SCAN, and a calculation can end in one that is up to 0.1 eV per atom above the lowest, with another gap and another ranking of the magnetic orders. In our tests, r²SCAN's volumes for metals with moments on plutonium ran from 6% too small to 10% too large.", "The moments on plutonium are the spins alone, without the orbital moment, which opposes the spin and is usually as large or larger. The real moments on plutonium, and their order, may be quite different, and in many such metals they vanish. With five 5f electrons plutonium's real moment is about 1 μB at most, and with six it is zero, so a larger spin here doesn't mean a larger real moment.", "Plutonium has no stable isotope, so this crystal is radioactive.", "r²SCAN+rVV10 can give a metal moments that are too large, or that the real one lacks, and can choose the wrong order."], "caution": "Some of these results are doubtful; see the notes after them.", "values": {"formation_energy_eV_per_atom": -0.983, "energy_above_hull_meV_per_atom": 67, "cohesive_energy_eV_per_atom": 3.01, "band_gap_eV": 0.0, "states_at_fermi_level_per_eV_per_atom": 0.29, "unenhanced_sommerfeld_coefficient_mJ_per_K2_per_mol_of_atoms": 0.69, "density_g_per_cm3": 5.69, "volume_Å3_per_atom": 34.31, "magnetic_order": "antiferromagnetic", "kind_of_order_is_decided_in_this_method": false, "net_moment_μB_per_formula_unit": 0.0, "formation_energy_with_spin_orbit_eV_per_atom": -0.951, "band_gap_with_spin_orbit_eV": 0.0, "states_at_fermi_level_with_spin_orbit_per_eV_per_atom": 0.23, "dimensions_of_bonding": 3, "is_polar": false, "nearest_neighbours_Å": {"Cd–Te": 2.8, "Pu–Te": 3.2, "K–Te": 3.62}, "neighbours": {"K": "7 Te at 3.62 to 3.74 Å", "Cd": "4 Te (1 at 2.80, 2 at 2.88 and 1 at 2.98 Å), 2 Cd at 3.53 Å and 2 Pu at 3.66 Å [CdTe₄ tetrahedron, angles 106 to 116°]", "Pu": "6 Te (4 at 3.20 and 2 at 3.35 Å) and 4 Cd at 3.66 Å [PuTe₆ octahedron, angles 85 to 95°]", "Te1": "3 Cd (2 at 2.88 and 1 at 2.98 Å), 1 Pu at 3.35 Å and 3 K (2 at 3.67 and 1 at 3.74 Å)", "Te2": "1 Cd at 2.80 Å, 2 Pu at 3.20 Å and 4 K (2 at 3.62 and 2 at 3.69 Å)"}, "shortest_distances_of_other_pairs_Å": {"K–K": 3.96}, "lowest_mixture_of_other_formulas": [{"formula": "K2Cd3Te4", "space_group": "Pnma", "share_of_atoms": 0.5, "formation_energy_eV_per_atom": -0.804, "structure_is_from": "the Materials Project"}, {"formula": "KPuTe2", "space_group": "R-3m", "share_of_atoms": 0.444, "formation_energy_eV_per_atom": -1.457, "structure_is_from": "Alexandria"}, {"formula": "Cd", "share_of_atoms": 0.056}], "energy_above_that_mixture_meV_per_atom": 67}, "structure": {"cell": {"a": 16.705, "b": 4.604, "c": 8.494, "beta": 109.05}, "sites": [["K", "4i", 0.125, 0, 0.559], ["Cd", "4i", 0.332, 0, 0.014], ["Pu", "2a", 0, 0, 0], ["Te", "4i", 0.2093, 0, 0.2011], ["Te", "4i", 0.4923, 0, 0.2566]], "relaxed_in": "r²SCAN+rVV10", "before_relaxation": {"source": "a calculated one from the Alexandria database", "space_group": "C2/m", "cell": {"a": 16.918, "b": 4.65, "c": 8.589, "beta": 108.66}, "sites": [["K", "4i", 0.125, 0, 0.5623], ["Cd", "4i", 0.3318, 0, 0.0164], ["Pu", "2a", 0, 0, 0], ["Te", "4i", 0.2063, 0, 0.1978], ["Te", "4i", 0.4931, 0, 0.2523]]}}, "notes_on_the_results": {"notes": ["The states at the Fermi level are averaged over about 0.1 eV. Its bands overlap so little that this average may be what gives it most of them, so they and the Sommerfeld coefficient are only rough.", "Through its 4 Te, Cd shares edges with 2 Cd and 2 Pu, and corners with 2 Cd (Cd–Te–Cd 106°) and 1 Pu. Through its 6 Te, Pu shares edges with 4 Cd and 2 Pu, and corners with 2 Cd. That count leaves out K.", "The magnetic order is undecided, since the lowest states are too close to rank with confidence.", "It has no gap, as the valence and conduction bands overlap, by at least 0.17 eV. DFT can miss strong correlation in the 5f bands of plutonium, so the real states at the Fermi level may be quite different.", "With spin–orbit coupling it has no gap, as the valence and conduction bands overlap by at least 0.16 eV. Without it there is none, as they overlap by at least 0.17 eV. The two overlaps come from different k-points, so a change in them needn't all be the coupling's."]}, "run_times": {"relaxation_and_ground_state": ["The learned potential PET-OMat, first guess at the structure, which DFT may not use (9 atoms): 10 s on 4 vCPUs (AMD EPYC).", "r²SCAN+rVV10 single point (9 atoms, 36 k-points, spin-polarised): 3.1 min on 4 vCPUs (Intel Xeon).", "r²SCAN+rVV10 single point, 13 runs (spin-polarised): from 36 s (9 atoms, 120 k-points, light settings) to 9.2 min (36 atoms, 40 k-points, light settings) on 16 vCPUs (Intel Xeon), summing to 35 min.", "r²SCAN+rVV10 relaxation (9 atoms, 135 k-points, spin-polarised, 7 steps): 4.2 min on 16 vCPUs (Intel Xeon).", "r²SCAN+rVV10 single point with band energies, 3 runs (18 atoms, 216 k-points, spin-polarised): from 5.7 min (bands at 37 k-points) to 9.5 min (bands at 131 k-points) on 16 vCPUs (Intel Xeon), summing to 21 min.", "r²SCAN+rVV10 single point with density of states (18 atoms, 40 k-points, 320-point k-mesh for the density of states, spin-polarised): 2.0 min on 16 vCPUs (AMD EPYC).", "r²SCAN+rVV10+SOC single point with density of states (18 atoms, 40 k-points, 320-point k-mesh for the density of states): 40 min on 16 vCPUs (Intel Xeon).", "r²SCAN+rVV10+SOC single point with band energies (18 atoms, 40 k-points, bands at 10 k-points): 21 min on 16 vCPUs (Intel Xeon).", "Together these used 33 vCPU-hours."]}}